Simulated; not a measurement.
{"material": "amorphous Y₀.₇Nb₀.₃O₁.₈ on In₂AsP", "family": "amorphous insulators on silicon, germanium and other cubic channels", "design": {"channel": "In2AsP", "host": "Y", "guest": "Nb", "share": 0.3, "nitrogen": 0}, "what": "one periodic stack of amorphous Y₀.₇Nb₀.₃O₁.₈ and In₂AsP(001), with two interfaces", "formula": "In48Nb15Y35As20O102P20", "method": "A stack is periodic, with two abrupt interfaces on In₂AsP(001), and has no native oxide, interlayer, hydrogen or fixed charge. Both of the channel's faces end in In. The insulator has just enough extra anions to take the electrons of the faces' cut bonds. The channel is an unstrained, ordered cell of eight atoms, and not a random alloy. The insulator was melted and quenched between the faces by the learned potential PET-MAD, with every mass set to 25 u, under restraints that keep the channel whole, its back bonds free of anions, the anions apart and the film unpolarised. Then r²SCAN relaxed it for up to about eight steps at one k-point, with the channel's inner planes held, and lined up the two sides by the potentials at their atoms. The insulator's edges are medians over 6 cells of the glass alone, which PET-MAD quenched and r²SCAN relaxed. They are from PBE0 with 1/ε∞ of exact exchange, in one snapshot of PET-MAD's zero-point and 300 K vibrations. The channel's edges are HSE06's at r²SCAN's lattice, with the valence edge raised as spin–orbit coupling raises r²SCAN's. The code is our DFT code, but for the channel's lattice and spin–orbit shift and the glass's ε∞, which are VASP's.", "check_against_measurements": {"summary": "This method failed its check, against internal photoemission from one group on 12 channels and photoemission from seven groups on silicon. Between channels, a change in the insulator's conduction edge over the channel's valence edge was 0.68 eV off (root mean square), where 0.5 was allowed and predicting no change gives 0.70. A change of insulator was 0.69 eV off for electrons, against 0.64, and 0.87 for holes, against 0.92. Without silica, both were about twice as far off as predicting no change. Against internal photoemission, the conduction edges of insulators other than silica lay 0.5 eV too low on silicon, on average, and 0.5 eV too high on germanium. Barriers for holes were 0.7 eV too high on average, and Al₂O₃'s and HfO₂'s on silicon 0.9 to 2.3 eV too high. Nine of the alloy channels weren't compared, SiGe among them. The channel's gap, which the barrier for electrons subtracts, is unchecked, as are the density, the permittivity and the bonds.", "properties": {}}, "caveats": ["The potential feels no long-range field, and it sets where the ions near the interface end up, and so the interface's dipole. Melting eight pairs again in r²SCAN moved their mean barriers by up to 0.7 eV, and the standard errors leave that out.", "A stack has a gap if r²SCAN gives it over 0.3 eV at its one k-point. The others are averaged in, and the mean is unsound if they are the majority.", "By our own rule, a cell is partly crystallised if its cations' strongest Bragg peak is over half a perfect crystal's. Glassy ones have 0.15 to 0.4 of it, and some lie between.", "The hybrid's gaps of these glasses can miss those of real films by about 2 eV either way. Silica's is 9.9 eV against a measured 8.9 (Afanas'ev and Stesmans, 2000)."], "this_stack": {"electron_barrier_ev": 2.379, "hole_barrier_ev": 2.294, "r2scan_gap_at_one_k_point_ev": 1.341}, "mean_of_all_stacks": {"electron_barrier_ev": 2.552, "hole_barrier_ev": 2.122, "percent_with_a_gap": 100.0}, "partly_crystallised": false, "strongest_bragg_peak_of_the_cations": 0.233, "mean_atom_of_the_channel_faces": {"bonds_to_insulator_anions": 2.438, "bonds_to_insulator_cations": 0.0, "bonds_along_the_face": 0.0, "share_with_under_four_bonds": 0.0}, "largest_force_left_ev_angstrom": 0.07, "quench_ps": 13.8, "structure_from_learned_potential": {"lattice_angstrom": [[12.012, 0.0, 0.0], [0.0, 12.012, 0.0], [0.0, 0.0, 32.845]], "sites_fractional": [["In", 0.049, 0.003, 0.4787], ["In", 0.2254, 0.2706, 0.477], ["In", 0.0037, 0.4658, 0.4657], ["In", 0.252, 0.7976, 0.4577], ["In", 0.4952, 0.0053, 0.4478], ["In", 0.774, 0.2565, 0.4519], ["In", 0.4631, 0.4874, 0.448], ["In", 0.7842, 0.7774, 0.4573], ["P", 0.1283, 0.3696, 0.4135], ["As", 0.3682, 0.1525, 0.4147], ["P", 0.1177, 0.8921, 0.41], ["As", 0.359, 0.641, 0.4089], ["P", 0.6264, 0.3772, 0.4132], ["As", 0.9001, 0.1131, 0.4166], ["P", 0.6364, 0.878, 0.4142], ["As", 0.8855, 0.6193, 0.4153], ["In", 0.0061, 0.2482, 0.3666], ["In", 0.2517, 0.0105, 0.3675], ["In", 0.0079, 0.7514, 0.3668], ["In", 0.2416, 0.4995, 0.3657], ["In", 0.5058, 0.2494, 0.3655], ["In", 0.7566, 0.0084, 0.3671], ["In", 0.5067, 0.7504, 0.3659], ["In", 0.7494, 0.5066, 0.3665], ["P", 0.125, 0.125, 0.32], ["As", 0.375, 0.375, 0.32], ["P", 0.125, 0.625, 0.32], ["As", 0.375, 0.875, 0.32], ["P", 0.625, 0.125, 0.32], ["As", 0.875, 0.375, 0.32], ["P", 0.625, 0.625, 0.32], ["As", 0.875, 0.875, 0.32], ["In", 0.004, 0.0, 0.2743], ["In", 0.246, 0.25, 0.2743], ["In", 0.004, 0.5, 0.2743], ["In", 0.246, 0.75, 0.2743], ["In", 0.504, 0.0, 0.2743], ["In", 0.746, 0.25, 0.2743], ["In", 0.504, 0.5, 0.2743], ["In", 0.746, 0.75, 0.2743], ["P", 0.125, 0.375, 0.2286], ["As", 0.375, 0.125, 0.2286], ["P", 0.125, 0.875, 0.2286], ["As", 0.375, 0.625, 0.2286], ["P", 0.625, 0.375, 0.2286], ["As", 0.875, 0.125, 0.2286], ["P", 0.625, 0.875, 0.2286], ["As", 0.875, 0.625, 0.2286], ["In", 0.004, 0.25, 0.1829], ["In", 0.246, 0.0, 0.1829], ["In", 0.004, 0.75, 0.1829], ["In", 0.246, 0.5, 0.1829], ["In", 0.504, 0.25, 0.1829], ["In", 0.746, 0.0, 0.1829], ["In", 0.504, 0.75, 0.1829], ["In", 0.746, 0.5, 0.1829], ["P", 0.125, 0.125, 0.1371], ["As", 0.375, 0.375, 0.1371], ["P", 0.125, 0.625, 0.1371], ["As", 0.375, 0.875, 0.1371], ["P", 0.625, 0.125, 0.1371], ["As", 0.875, 0.375, 0.1371], ["P", 0.625, 0.625, 0.1371], ["As", 0.875, 0.875, 0.1371], ["In", 0.9962, 0.0098, 0.0933], ["In", 0.2508, 0.2447, 0.089], ["In", 0.004, 0.4999, 0.0898], ["In", 0.2433, 0.7494, 0.0919], ["In", 0.5009, 0.0041, 0.0923], ["In", 0.7447, 0.255, 0.0893], ["In", 0.5062, 0.4997, 0.0931], ["In", 0.7393, 0.7536, 0.0932], ["P", 0.1308, 0.3752, 0.0416], ["As", 0.38, 0.1167, 0.0412], ["P", 0.121, 0.8841, 0.0516], ["As", 0.3747, 0.6176, 0.0477], ["P", 0.6271, 0.3909, 0.0434], ["As", 0.8767, 0.1308, 0.0407], ["P", 0.6106, 0.8705, 0.0481], ["As", 0.8708, 0.6343, 0.0488], ["In", 0.0494, 0.2226, 0.9973], ["In", 0.2515, 0.9695, 0.9986], ["In", 0.9789, 0.7863, 0.0077], ["In", 0.2795, 0.4792, 0.9975], ["In", 0.5046, 0.2635, 0.0005], ["In", 0.7501, 0.9775, 0.0059], ["In", 0.4858, 0.7479, 0.9989], ["In", 0.7287, 0.5437, 0.999], ["O", 0.069, 0.7858, 0.809], ["O", 0.8749, 0.3363, 0.7107], ["O", 0.8926, 0.028, 0.6156], ["Y", 0.3681, 0.972, 0.7704], ["Y", 0.1241, 0.0769, 0.8157], ["O", 0.5201, 0.0959, 0.5099], ["Nb", 0.8685, 0.0239, 0.7482], ["Nb", 0.4075, 0.7037, 0.6993], ["O", 0.7908, 0.6744, 0.5116], ["Nb", 0.8145, 0.581, 0.7912], ["O", 0.3421, 0.4183, 0.489], ["Y", 0.4291, 0.3705, 0.548], ["O", 0.871, 0.35, 0.8797], ["O", 0.0678, 0.8171, 0.5816], ["Nb", 0.1934, 0.7425, 0.9409], ["Y", 0.3268, 0.0393, 0.525], ["O", 0.9811, 0.0973, 0.532], ["O", 0.1857, 0.9754, 0.7646], ["Y", 0.7398, 0.1222, 0.6339], ["O", 0.4037, 0.0578, 0.7113], ["O", 0.1928, 0.0993, 0.4838], ["O", 0.974, 0.0969, 0.8616], ["O", 0.2087, 0.0368, 0.5787], ["Nb", 0.6045, 0.0792, 0.9188], ["O", 0.1525, 0.662, 0.7381], ["Y", 0.6425, 0.8524, 0.8269], ["O", 0.326, 0.8427, 0.8176], ["O", 0.1786, 0.1206, 0.9705], ["Y", 0.9295, 0.2696, 0.5451], ["Y", 0.795, 0.2954, 0.9395], ["Y", 0.9795, 0.562, 0.9279], ["O", 0.6433, 0.9576, 0.9525], ["O", 0.0968, 0.3564, 0.5139], ["O", 0.6339, 0.6754, 0.9728], ["Nb", 0.2068, 0.7964, 0.8457], ["Y", 0.8025, 0.0708, 0.8482], ["O", 0.8582, 0.382, 0.4909], ["O", 0.0628, 0.6, 0.4998], ["Y", 0.7283, 0.7881, 0.9277], ["O", 0.7826, 0.0601, 0.7026], ["O", 0.4574, 0.4468, 0.6231], ["O", 0.2912, 0.7376, 0.8927], ["Y", 0.8333, 0.0001, 0.5434], ["O", 0.3278, 0.8199, 0.7217], ["Y", 0.2225, 0.4786, 0.7264], ["Nb", 0.7627, 0.6829, 0.5776], ["O", 0.3578, 0.6711, 0.6461], ["O", 0.6359, 0.2055, 0.9649], ["O", 0.9483, 0.5973, 0.8286], ["O", 0.7226, 0.2302, 0.8251], ["O", 0.6758, 0.2725, 0.6655], ["O", 0.858, 0.4141, 0.8001], ["O", 0.1441, 0.9339, 0.8643], ["O", 0.7714, 0.9702, 0.789], ["Y", 0.5562, 0.9123, 0.5945], ["O", 0.6688, 0.0507, 0.5726], ["O", 0.253, 0.5896, 0.9492], ["O", 0.5466, 0.7562, 0.6933], ["O", 0.4499, 0.5468, 0.8353], ["Y", 0.3071, 0.2214, 0.9256], ["Y", 0.2837, 0.5333, 0.8824], ["O", 0.762, 0.1632, 0.5088], ["Nb", 0.7217, 0.375, 0.7065], ["Y", 0.0698, 0.0409, 0.9165], ["Nb", 0.326, 0.0596, 0.6625], ["O", 0.892, 0.8893, 0.4912], ["O", 0.3635, 0.3426, 0.9723], ["O", 0.5406, 0.2469, 0.5837], ["Y", 0.2381, 0.7986, 0.5593], ["O", 0.1986, 0.6275, 0.829], ["Nb", 0.5625, 0.5554, 0.8748], ["O", 0.0835, 0.7261, 0.8963], ["O", 0.7438, 0.1472, 0.9041], ["O", 0.4282, 0.0033, 0.6273], ["O", 0.3214, 0.2241, 0.5351], ["O", 0.1078, 0.3417, 0.7131], ["Y", 0.4995, 0.4561, 0.7779], ["Y", 0.0007, 0.3195, 0.7655], ["O", 0.4055, 0.8647, 0.5586], ["O", 0.7749, 0.8105, 0.7078], ["O", 0.7667, 0.2613, 0.5838], ["O", 0.3826, 0.9038, 0.4777], ["O", 0.67, 0.5053, 0.8192], ["O", 0.0988, 0.4747, 0.7785], ["Y", 0.0145, 0.3799, 0.661], ["O", 0.8233, 0.8366, 0.5737], ["Y", 0.8343, 0.8702, 0.6484], ["Nb", 0.3269, 0.2827, 0.8168], ["O", 0.3149, 0.1276, 0.809], ["O", 0.2627, 0.4071, 0.5805], ["Y", 0.6456, 0.3907, 0.6125], ["O", 0.1074, 0.4554, 0.9003], ["Nb", 0.3244, 0.5256, 0.6167], ["O", 0.6136, 0.3503, 0.7445], ["O", 0.1376, 0.8919, 0.9534], ["O", 0.2754, 0.1972, 0.6449], ["Y", 0.054, 0.2968, 0.8757], ["Y", 0.7122, 0.4995, 0.5048], ["Nb", 0.6225, 0.187, 0.539], ["O", 0.7962, 0.8885, 0.8719], ["O", 0.8553, 0.6776, 0.9078], ["O", 0.8441, 0.4624, 0.9617], ["O", 0.2007, 0.6274, 0.5862], ["O", 0.4598, 0.5381, 0.9139], ["O", 0.7095, 0.4866, 0.6662], ["O", 0.0691, 0.6725, 0.9729], ["O", 0.0283, 0.2853, 0.6027], ["O", 0.8533, 0.8651, 0.975], ["O", 0.613, 0.7495, 0.5678], ["Y", 0.6307, 0.9092, 0.7144], ["Y", 0.1341, 0.854, 0.7196], ["O", 0.6108, 0.7074, 0.8771], ["O", 0.5613, 0.5835, 0.4877], ["Y", 0.8197, 0.6323, 0.6947], ["O", 0.0142, 0.8169, 0.6604], ["O", 0.2913, 0.6916, 0.5077], ["O", 0.971, 0.924, 0.7344], ["O", 0.7692, 0.7, 0.634], ["O", 0.7682, 0.7194, 0.8108], ["O", 0.9272, 0.6338, 0.7533], ["O", 0.6632, 0.9518, 0.6475], ["Nb", 0.7516, 0.3686, 0.8421], ["O", 0.1226, 0.2631, 0.8135], ["O", 0.6592, 0.4206, 0.8896], ["O", 0.9629, 0.549, 0.6639], ["O", 0.174, 0.1596, 0.8885], ["O", 0.1381, 0.8617, 0.5065], ["Y", 0.4721, 0.7002, 0.5266], ["O", 0.4004, 0.5615, 0.5599], ["O", 0.2988, 0.3434, 0.8705], ["O", 0.4037, 0.5706, 0.7303], ["O", 0.5447, 0.9013, 0.7741], ["O", 0.2124, 0.4909, 0.6568], ["O", 0.9213, 0.6343, 0.5766], ["O", 0.704, 0.5281, 0.5702], ["O", 0.3312, 0.8165, 0.976], ["O", 0.4751, 0.3071, 0.8188], ["Y", 0.0481, 0.6643, 0.6237], ["Nb", 0.0766, 0.6257, 0.7878], ["Y", 0.9247, 0.7665, 0.8557], ["O", 0.4548, 0.1245, 0.9236], ["Y", 0.214, 0.5267, 0.5266], ["O", 0.6058, 0.0059, 0.8682], ["O", 0.9511, 0.1355, 0.7746], ["O", 0.3223, 0.3844, 0.7719], ["O", 0.1954, 0.968, 0.6671], ["Y", 0.978, 0.7459, 0.5256], ["O", 0.7374, 0.5354, 0.7422], ["Y", 0.1985, 0.2311, 0.5859], ["O", 0.6044, 0.3395, 0.5169], ["O", 0.972, 0.2199, 0.9411], ["Y", 0.0716, 0.9698, 0.6153]]}, "structure_after_r2scan": {"lattice_angstrom": [[12.012, 0.0, 0.0], [0.0, 12.012, 0.0], [0.0, 0.0, 32.845]], "sites_fractional": [["In", 0.0463, 0.9972, 0.4771], ["In", 0.2208, 0.265, 0.4763], ["In", 0.9995, 0.4625, 0.4643], ["In", 0.2495, 0.7924, 0.4576], ["In", 0.4926, 0.0025, 0.4485], ["In", 0.7704, 0.2547, 0.4513], ["In", 0.46, 0.4807, 0.448], ["In", 0.7794, 0.7719, 0.4569], ["P", 0.1269, 0.3672, 0.4128], ["As", 0.3673, 0.15, 0.4146], ["P", 0.1172, 0.8892, 0.4094], ["As", 0.3582, 0.637, 0.4092], ["P", 0.6237, 0.3741, 0.4125], ["As", 0.8975, 0.1119, 0.4164], ["P", 0.6334, 0.8761, 0.414], ["As", 0.8839, 0.6172, 0.4147], ["In", 0.0039, 0.2466, 0.3665], ["In", 0.251, 0.0093, 0.3677], ["In", 0.0063, 0.7496, 0.3668], ["In", 0.2402, 0.4981, 0.3658], ["In", 0.5039, 0.2471, 0.3653], ["In", 0.7547, 0.0072, 0.3673], ["In", 0.5047, 0.7481, 0.3664], ["In", 0.7472, 0.5046, 0.3667], ["P", 0.125, 0.125, 0.32], ["As", 0.375, 0.375, 0.32], ["P", 0.125, 0.625, 0.32], ["As", 0.375, 0.875, 0.32], ["P", 0.625, 0.125, 0.32], ["As", 0.875, 0.375, 0.32], ["P", 0.625, 0.625, 0.32], ["As", 0.875, 0.875, 0.32], ["In", 0.004, 0.0, 0.2743], ["In", 0.246, 0.25, 0.2743], ["In", 0.004, 0.5, 0.2743], ["In", 0.246, 0.75, 0.2743], ["In", 0.504, 0.0, 0.2743], ["In", 0.746, 0.25, 0.2743], ["In", 0.504, 0.5, 0.2743], ["In", 0.746, 0.75, 0.2743], ["P", 0.125, 0.375, 0.2286], ["As", 0.375, 0.125, 0.2286], ["P", 0.125, 0.875, 0.2286], ["As", 0.375, 0.625, 0.2286], ["P", 0.625, 0.375, 0.2286], ["As", 0.875, 0.125, 0.2286], ["P", 0.625, 0.875, 0.2286], ["As", 0.875, 0.625, 0.2286], ["In", 0.004, 0.25, 0.1829], ["In", 0.246, 0.0, 0.1829], ["In", 0.004, 0.75, 0.1829], ["In", 0.246, 0.5, 0.1829], ["In", 0.504, 0.25, 0.1829], ["In", 0.746, 0.0, 0.1829], ["In", 0.504, 0.75, 0.1829], ["In", 0.746, 0.5, 0.1829], ["P", 0.125, 0.125, 0.1371], ["As", 0.375, 0.375, 0.1371], ["P", 0.125, 0.625, 0.1371], ["As", 0.375, 0.875, 0.1371], ["P", 0.625, 0.125, 0.1371], ["As", 0.875, 0.375, 0.1371], ["P", 0.625, 0.625, 0.1371], ["As", 0.875, 0.875, 0.1371], ["In", 0.9966, 0.0087, 0.0929], ["In", 0.2516, 0.2429, 0.0884], ["In", 0.0032, 0.5, 0.089], ["In", 0.2456, 0.7466, 0.0919], ["In", 0.5016, 0.0034, 0.0917], ["In", 0.7453, 0.2535, 0.0888], ["In", 0.5069, 0.499, 0.0924], ["In", 0.7423, 0.7501, 0.0926], ["P", 0.1281, 0.3695, 0.0405], ["As", 0.3786, 0.1134, 0.0398], ["P", 0.1214, 0.8805, 0.052], ["As", 0.3727, 0.6135, 0.0464], ["P", 0.6264, 0.3876, 0.0423], ["As", 0.8746, 0.1257, 0.0392], ["P", 0.6096, 0.8654, 0.0478], ["As", 0.8746, 0.6358, 0.0462], ["In", 0.046, 0.2155, 0.9955], ["In", 0.2477, 0.9631, 0.9978], ["In", 0.9848, 0.7894, 0.0037], ["In", 0.2777, 0.4709, 0.9969], ["In", 0.5027, 0.2602, 0.9987], ["In", 0.7498, 0.9691, 0.0049], ["In", 0.4866, 0.7423, 0.9981], ["In", 0.7309, 0.5385, 0.9984], ["O", 0.0665, 0.7706, 0.8091], ["O", 0.8731, 0.3293, 0.7093], ["O", 0.8879, 0.0214, 0.6121], ["Y", 0.3636, 0.9594, 0.7696], ["Y", 0.1187, 0.0623, 0.8152], ["O", 0.5177, 0.0907, 0.5097], ["Nb", 0.8677, 0.0035, 0.7469], ["Nb", 0.4033, 0.69, 0.7004], ["O", 0.7849, 0.6685, 0.511], ["Nb", 0.8115, 0.5706, 0.7905], ["O", 0.3382, 0.4117, 0.4885], ["Y", 0.424, 0.3616, 0.548], ["O", 0.8716, 0.3359, 0.8767], ["O", 0.0622, 0.8112, 0.581], ["Nb", 0.1969, 0.7332, 0.9407], ["Y", 0.3218, 0.0329, 0.5248], ["O", 0.9772, 0.093, 0.5296], ["O", 0.1822, 0.9665, 0.7624], ["Y", 0.7374, 0.1162, 0.633], ["O", 0.4045, 0.0398, 0.7093], ["O", 0.1901, 0.0936, 0.4828], ["O", 0.9694, 0.0761, 0.8599], ["O", 0.2019, 0.0291, 0.5781], ["Nb", 0.6011, 0.0707, 0.9183], ["O", 0.1497, 0.6484, 0.7379], ["Y", 0.6365, 0.8405, 0.8266], ["O", 0.32, 0.8287, 0.8158], ["O", 0.1742, 0.1114, 0.969], ["Y", 0.9281, 0.264, 0.5434], ["Y", 0.7912, 0.2893, 0.9369], ["Y", 0.9812, 0.5549, 0.929], ["O", 0.6396, 0.9497, 0.9521], ["O", 0.091, 0.35, 0.5127], ["O", 0.6338, 0.6702, 0.9719], ["Nb", 0.2041, 0.782, 0.8455], ["Y", 0.7958, 0.0587, 0.8471], ["O", 0.8538, 0.3786, 0.4897], ["O", 0.06, 0.5945, 0.4993], ["Y", 0.7264, 0.7807, 0.9268], ["O", 0.8049, 0.0414, 0.6964], ["O", 0.4517, 0.4372, 0.6224], ["O", 0.2923, 0.7266, 0.8919], ["Y", 0.8303, 0.995, 0.5423], ["O", 0.3228, 0.8067, 0.7218], ["Y", 0.2189, 0.4646, 0.7263], ["Nb", 0.7589, 0.6784, 0.577], ["O", 0.352, 0.6575, 0.6476], ["O", 0.6304, 0.2034, 0.9614], ["O", 0.9431, 0.5852, 0.8282], ["O", 0.719, 0.2187, 0.8228], ["O", 0.6758, 0.2658, 0.6649], ["O", 0.8543, 0.402, 0.7974], ["O", 0.1415, 0.9198, 0.8637], ["O", 0.7586, 0.9647, 0.7859], ["Y", 0.5516, 0.9083, 0.5935], ["O", 0.6662, 0.044, 0.5717], ["O", 0.2549, 0.5812, 0.9484], ["O", 0.542, 0.7442, 0.6937], ["O", 0.4491, 0.5337, 0.8354], ["Y", 0.3027, 0.2085, 0.9254], ["Y", 0.2834, 0.5216, 0.8825], ["O", 0.758, 0.1596, 0.5073], ["Nb", 0.7203, 0.3696, 0.7061], ["Y", 0.0649, 0.0287, 0.9153], ["Nb", 0.3217, 0.0487, 0.6616], ["O", 0.8879, 0.883, 0.4901], ["O", 0.3592, 0.3347, 0.9703], ["O", 0.5363, 0.2416, 0.5834], ["Y", 0.2329, 0.7916, 0.5589], ["O", 0.1965, 0.6131, 0.8284], ["Nb", 0.5633, 0.5425, 0.8745], ["O", 0.0849, 0.7142, 0.8959], ["O", 0.7432, 0.1351, 0.9036], ["O", 0.4201, 0.0023, 0.6233], ["O", 0.3157, 0.2165, 0.535], ["O", 0.104, 0.3288, 0.7127], ["Y", 0.4923, 0.4392, 0.7784], ["Y", 0.9969, 0.3047, 0.7644], ["O", 0.4015, 0.855, 0.5582], ["O", 0.7697, 0.8053, 0.7075], ["O", 0.7604, 0.2542, 0.5822], ["O", 0.3765, 0.9026, 0.4769], ["O", 0.6678, 0.4938, 0.8184], ["O", 0.0938, 0.4611, 0.7781], ["Y", 0.014, 0.3731, 0.6603], ["O", 0.8184, 0.8307, 0.5724], ["Y", 0.8266, 0.8673, 0.6481], ["Nb", 0.317, 0.2677, 0.8165], ["O", 0.3098, 0.1131, 0.8082], ["O", 0.2561, 0.3984, 0.5798], ["Y", 0.6411, 0.3849, 0.6126], ["O", 0.1062, 0.4466, 0.9009], ["Nb", 0.3179, 0.515, 0.6168], ["O", 0.6108, 0.3414, 0.7433], ["O", 0.1297, 0.8809, 0.954], ["O", 0.2671, 0.186, 0.6457], ["Y", 0.0553, 0.2885, 0.8759], ["Y", 0.7077, 0.4938, 0.5051], ["Nb", 0.6207, 0.1828, 0.5389], ["O", 0.7914, 0.8755, 0.8692], ["O", 0.8561, 0.6713, 0.9086], ["O", 0.8429, 0.4546, 0.96], ["O", 0.1948, 0.6198, 0.5865], ["O", 0.4615, 0.5237, 0.9137], ["O", 0.7065, 0.4802, 0.6654], ["O", 0.0729, 0.6642, 0.9731], ["O", 0.0236, 0.278, 0.6018], ["O", 0.8552, 0.8647, 0.9715], ["O", 0.609, 0.7442, 0.568], ["Y", 0.6218, 0.8982, 0.7146], ["Y", 0.1309, 0.8417, 0.7194], ["O", 0.6099, 0.695, 0.8766], ["O", 0.5568, 0.5767, 0.4878], ["Y", 0.818, 0.6259, 0.6941], ["O", 0.0057, 0.8131, 0.6602], ["O", 0.2884, 0.6848, 0.5077], ["O", 0.9681, 0.8957, 0.7418], ["O", 0.7693, 0.6942, 0.6335], ["O", 0.7632, 0.7087, 0.809], ["O", 0.9255, 0.6224, 0.7527], ["O", 0.6539, 0.9481, 0.6477], ["Nb", 0.7509, 0.356, 0.8401], ["O", 0.1198, 0.2494, 0.8126], ["O", 0.662, 0.4082, 0.8885], ["O", 0.9594, 0.5416, 0.6628], ["O", 0.1712, 0.1451, 0.8866], ["O", 0.1338, 0.8549, 0.5058], ["Y", 0.4681, 0.6899, 0.5281], ["O", 0.3934, 0.5517, 0.5602], ["O", 0.2891, 0.3315, 0.8699], ["O", 0.3993, 0.556, 0.7308], ["O", 0.5373, 0.8856, 0.7737], ["O", 0.2065, 0.4755, 0.6564], ["O", 0.917, 0.6281, 0.575], ["O", 0.6986, 0.5225, 0.5702], ["O", 0.3294, 0.8106, 0.9739], ["O", 0.4661, 0.2926, 0.8189], ["Y", 0.04, 0.6597, 0.6226], ["Nb", 0.0734, 0.6124, 0.7874], ["Y", 0.923, 0.7553, 0.8555], ["O", 0.4503, 0.1127, 0.9229], ["Y", 0.2101, 0.5194, 0.5262], ["O", 0.6033, 0.9965, 0.8675], ["O", 0.9494, 0.1186, 0.7715], ["O", 0.3157, 0.3674, 0.7711], ["O", 0.1931, 0.9541, 0.6659], ["Y", 0.9745, 0.7405, 0.5244], ["O", 0.7363, 0.5257, 0.741], ["Y", 0.1936, 0.2226, 0.586], ["O", 0.5989, 0.3341, 0.5162], ["O", 0.9726, 0.2139, 0.9384], ["Y", 0.066, 0.9625, 0.6153]]}, "definitions": "The barrier for holes is the channel's valence edge less the insulator's, and that for electrons is the insulator's conduction edge less the channel's. By our own rule, the glass's valence edge passes over one filled level for every 20 anions, which in oxides usually puts it 0.2 to 0.7 eV under the highest, and with nitrogen can put it further. Its conduction edge passes over up to as many empty levels that are spread over fewer than ten atoms.", "run_times": ["r²SCAN and HSE06 on the channel's crystal in our DFT code (8 atoms): 118 s on 16 vCPUs (AMD EPYC).", "melt, quench and vibrations of the glass with PET-MAD, 6 runs (101 atoms): 1,978 to 2,831 s each on 4 vCPUs (AMD EPYC).", "r²SCAN relaxation of the glass in our DFT code, 6 runs (101 atoms): 98 to 548 s each on 16 vCPUs (AMD EPYC, Intel Xeon).", "levels of the glass in our DFT code, once with HSE06 and twice with dielectric-dependent PBE0, 6 runs (101 atoms): 215 to 420 s each on 16 vCPUs (AMD EPYC, Intel Xeon).", "melt and quench of the insulator on the channel with PET-MAD, 10 runs (240 atoms): 745 to 1,573 s each on 16 vCPUs (AMD EPYC, Intel Xeon).", "r²SCAN relaxation of the stack in our DFT code, 10 runs (240 atoms): 264 to 1,631 s each on 16 vCPUs (AMD EPYC, Intel Xeon)."]}